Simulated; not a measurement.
{"formula": "InNpO4(OH)2", "space_group": "P-1", "property": "Mössbauer parameters", "of": {"nucleus": "237Np"}, "method": {"name": "r²SCAN", "program": "dft", "known_error": "In our tests its isomer shifts missed 6 measured ones by 6 mm/s on average, of a range of 92."}, "notes": ["The parameters are for atoms at rest. They are calculated with harder PAW data than usual. Velocities are for the γ ray of 59.54 keV. The coupling is eQVzz, for the ground level's tabulated quadrupole moment Q of +3886 mb (Stone, IAEA, INDC(NDS)-0833, 2021).", "The isomer shift is against NpAl₂, from the density at the nucleus by a straight line that is fitted to the measured shifts of 6 sites. So few sites, of which only one is in a metal, make the known error itself unsure. The one of Np(VI) was missed by 16 mm/s when it was left out of the fit. We haven't compared this nucleus's calculated couplings with measured ones.", "Spin–orbit coupling is left out, which can move the gradients at and beside In and Np. In our tests it moved some heavy elements' by next to nothing, and Bi's in Bi₂Se₃ by over half.", "The remaining notes are on the crystal's structure and ground state.", "Where empty 5f levels set the gap, that in r²SCAN can be far narrower than a hybrid functional's, and we haven't tested it against measurement.", "With spin–orbit coupling a gap in r²SCAN is usually too narrow, so it needn't be nearer the real one than the gap without."], "structure": {"cell": {"a": 5.058, "b": 5.182, "c": 5.702, "alpha": 63.04, "beta": 67.53, "gamma": 64.31}, "sites": [["In", "1a", 0, 0, 0], ["Np", "1h", 0.5, 0.5, 0.5], ["O", "2i", 0.0783, 0.7576, 0.7574], ["O", "2i", 0.2665, 0.5828, 0.2667], ["O", "2i", 0.396, 0.1388, 0.7312], ["H", "2i", 0.1066, 0.2603, 0.2381]], "relaxed_in": "r²SCAN", "starting_structure": "a calculated one from the Alexandria database"}, "values": {"sites": {"Np": {"isomer_shift_mm_per_s": -79, "quadrupole_coupling_mm_per_s": -119.36, "Vzz_1e21_V_per_m2": -61.0, "asymmetry": 0.37, "Vzz_axis": "at 83° to its shortest bond (to O)"}}}, "ground_state": {"method": "r²SCAN", "program": "dft", "energy_above_hull_meV_per_atom": 63, "magnetic_order": "none"}, "run_times": {"this_property": ["r²SCAN single point with electric field gradients (10 atoms, 336 k-points, 800 eV cutoff): 27 s on 16 vCPUs (Intel Xeon)."]}}